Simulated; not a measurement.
{"formula": "C12H11HgI2N9O", "space_group": "P-1", "property": "orbital make-up of the electronic states", "method": {"name": "r²SCAN+rVV10, with Löwdin's projections of the states", "program": "our DFT code", "known_error": "In our tests on 61 crystals, our DFT code and VASP agreed within 0.05 eV on a centre and 1 point on a share nine times in ten, but another choice of orbitals often changes a share by 10 to 60% of itself, and typically moves a centre by 0.1 eV, or by 0.3 for an early metal's d and 0.7 for a metal's p."}, "notes": ["Our DFT code projects the states on free atoms' orbitals, made orthogonal by Löwdin's method, and our own script averages over energy, so counts and shares are approximate.", "A shell's centre is the mean energy of the middle 80% of its filled states, over all its element's atoms, and its marks are the means around their 10% and 90% points. Its count includes its share of the bonds, so a formally empty shell has one too.", "What a shell has below the lowest energy that is counted, as in the 2s bands of N, O and F, is left out, so its count can be short.", "Energies are from the valence-band top, and states are counted down to −12 eV, or −17 for Hg 5d. A shell may have gaps between its marks, so its centre is a mean and needn't be a level. Weight in a distant band can pull a mark far out, and the centre too.", "The shares of the highest filled and the lowest empty state are means over any states that are degenerate with them. Those within 0.3 eV can differ, since a flatter band nearby can outweigh that state.", "The rest of the states lies in shells that aren't named, such as most elements' outer s, or in no orbital, as between the atoms. Most metals' empty p shells aren't projected on, so their neighbours' counts and shares take in part of that weight.", "These states are calculated without spin–orbit coupling, which would split Hg 5d and I 5p.", "The remaining notes are on the crystal's structure and ground state.", "In a crystal of molecules, the gap in r²SCAN+rVV10 was typically 35 to 45% narrower than by G₀W₀ in our tests.", "With spin–orbit coupling a gap in r²SCAN+rVV10 is usually too narrow, so it needn't be nearer the real one than the gap without."], "caution": "The crystal's structure or ground state is in some doubt; see the notes after the results.", "structure": {"cell": {"a": 7.768, "b": 10.338, "c": 11.653, "alpha": 75.25, "beta": 89.63, "gamma": 82.36}, "sites": [["Hg", "2i", 0.2323, 0.4675, 0.1663], ["C", "2i", 0.1188, 0.3153, 0.4587], ["C", "2i", 0.1481, 0.0894, 0.8057], ["C", "2i", 0.1869, 0.5908, 0.5275], ["C", "2i", 0.2075, 0.4609, 0.7112], ["C", "2i", 0.2012, 0.8134, 0.6974], ["C", "2i", 0.2175, 0.0042, 0.9094], ["C", "2i", 0.2704, 0.1715, 0.6089], ["C", "2i", 0.3016, 0.5, 0.6065], ["C", "2i", 0.3025, 0.8419, 0.6004], ["C", "2i", 0.3098, 0.7209, 0.787], ["C", "2i", 0.3945, 0.2382, 0.436], ["C", "2i", 0.3937, 0.9673, 0.8857], ["O", "2i", 0.2457, 0.0375, 0.3336], ["N", "2i", 0.0339, 0.6018, 0.5855], ["N", "2i", 0.0461, 0.5222, 0.6985], ["N", "2i", 0.1163, 0.241, 0.5693], ["N", "2i", 0.2524, 0.3198, 0.3866], ["N", "2i", 0.2805, 0.1002, 0.7269], ["N", "2i", 0.4143, 0.1646, 0.5475], ["N", "2i", 0.4319, 0.0251, 0.7758], ["N", "2i", 0.4625, 0.7681, 0.6342], ["N", "2i", 0.4673, 0.6932, 0.7488], ["H", "2i", 0.0196, 0.1426, 0.7797], ["H", "2i", 0.0677, 0.8547, 0.7035], ["H", "2i", 0.1527, 0.9711, 0.9915], ["H", "2i", 0.2091, 0.106, 0.2614], ["H", "2i", 0.1977, 0.6478, 0.4368], ["H", "2i", 0.252, 0.3916, 0.795], ["H", "2i", 0.2772, 0.9065, 0.5117], ["H", "2i", 0.2784, 0.6741, 0.8772], ["H", "2i", 0.359, 0.9977, 0.3125], ["H", "2i", 0.4359, 0.4659, 0.5938], ["H", "2i", 0.4929, 0.8994, 0.9439], ["I", "2i", 0.1407, 0.2942, 0.0504], ["I", "2i", 0.3297, 0.7002, 0.1819]], "relaxed_in": "r²SCAN+rVV10", "starting_structure": "a measured one from the Crystallography Open Database"}, "values": {"filled_shells": {"Hg 5d": {"electrons_per_atom": 9.9, "centre_eV": -5.31, "lower_mark_eV": -5.8, "upper_mark_eV": -4.0}, "C 2p": {"electrons_per_atom": 2.6, "centre_eV": -5.04, "lower_mark_eV": -9.3, "upper_mark_eV": -0.9}, "O 2p": {"electrons_per_atom": 5.0, "centre_eV": -3.14, "lower_mark_eV": -6.7, "upper_mark_eV": -0.9}, "N 2p": {"electrons_per_atom": 3.3, "centre_eV": -4.41, "lower_mark_eV": -9.5, "upper_mark_eV": -1.0}, "H 1s": {"electrons_per_atom": 0.6, "centre_eV": -6.27, "lower_mark_eV": -9.6, "upper_mark_eV": -4.3}, "I 5p": {"electrons_per_atom": 5.5, "centre_eV": -0.61, "lower_mark_eV": -2.5, "upper_mark_eV": -0.1}}, "shares_within_0.3_eV_of_the_valence_band_top_percent": {"I 5p": 89, "C 2p": 3, "N 2p": 3, "Hg 5d": 2, "O 2p": 1, "the rest": 2}, "shares_within_0.3_eV_of_the_conduction_band_bottom_percent": {"C 2p": 63, "N 2p": 32, "the rest": 4}, "shares_of_the_highest_filled_state_percent": {"I 5p": 89, "C 2p": 5, "N 2p": 3, "Hg 5d": 2, "the rest": 1}, "shares_of_the_lowest_empty_state_percent": {"C 2p": 61, "N 2p": 35, "the rest": 3}}, "ground_state": {"method": "r²SCAN+rVV10", "program": "our DFT code", "energy_above_hull_meV_per_atom": 252, "magnetic_order": "none"}, "notes_on_the_results": {"notes": ["The remaining notes are on the crystal's structure and ground state.", "Its volume ends 5% smaller than in the measured structure from which it began. The calculation leaves out thermal and zero-point expansion.", "The ground state's band edges weren't searched for again with spin–orbit coupling, so its gap with that may be too wide."]}, "run_times": {"this_property": ["Our DFT code, r²SCAN+rVV10 single point with density of states (72 atoms, 36 k-points, 240-point k-mesh for the density of states): 12 min on 16 vCPUs (Intel Xeon)."]}}